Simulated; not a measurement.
{"formula": "TlHg2InBr4", "space_group": "P1", "property": "orbital make-up of the electronic states", "method": {"name": "r²SCAN+rVV10, with Löwdin's projections of the states", "program": "our DFT code", "known_error": "In our tests on 61 crystals, our DFT code and VASP agreed within 0.05 eV on a centre and 1 point on a share nine times in ten, but another choice of orbitals often changes a share by 10 to 60% of itself, and typically moves a centre by 0.1 eV, or by 0.3 for an early metal's d and 0.7 for a metal's p."}, "notes": ["Our DFT code projects the states on free atoms' orbitals, made orthogonal by Löwdin's method, and our own script averages over energy, so counts and shares are approximate.", "A shell's centre is the mean energy of the middle 80% of its filled states, over all its element's atoms, and its marks are the means around their 10% and 90% points. Its count includes its share of the bonds, so a formally empty shell has one too.", "Energies are from the valence-band top, and states are counted down to −17 eV. A shell may have gaps between its marks, so its centre is a mean and needn't be a level. Weight in a distant band can pull a mark far out, and the centre too.", "The shares of the highest filled and the lowest empty state are means over any states that are degenerate with them. Those within 0.3 eV can differ, since a flatter band nearby can outweigh that state.", "These states are calculated without spin–orbit coupling, which would split Br 4p, Hg 5d, In 5p and Tl 6p.", "The remaining notes are on the crystal's structure and ground state.", "Without spin–orbit coupling, the gap in r²SCAN+rVV10 of a halide of Tl or Pb is typically about 10% too narrow.", "With spin–orbit coupling a gap in r²SCAN+rVV10 is usually too narrow, so it needn't be nearer the real one than the gap without."], "caution": "Some of these results are doubtful; see the notes after them.", "values": {"filled_shells": {"Tl 6s": {"electrons_per_atom": 2.0, "centre_eV": -4.64, "lower_mark_eV": -6.0, "upper_mark_eV": -1.6}, "Tl 6p": {"electrons_per_atom": 1.0, "centre_eV": null, "lower_mark_eV": null, "upper_mark_eV": -0.6}, "Hg 5d": {"electrons_per_atom": 10.0, "centre_eV": -5.16, "lower_mark_eV": -5.5, "upper_mark_eV": -4.9}, "In 5s": {"electrons_per_atom": 0.9, "centre_eV": -7.12, "lower_mark_eV": -15.3, "upper_mark_eV": -5.2}, "In 5p": {"electrons_per_atom": 1.5, "centre_eV": null, "lower_mark_eV": null, "upper_mark_eV": -2.8}, "Br 4p": {"electrons_per_atom": 5.4, "centre_eV": -2.65, "lower_mark_eV": -4.7, "upper_mark_eV": -1.6}}, "shares_within_0.3_eV_of_the_valence_band_top_percent": {"Br 4p": 17, "Tl 6p": 6, "Tl 6s": 4, "Hg 5d": 1, "In 5p": 1, "the rest": 71}, "shares_within_0.3_eV_of_the_conduction_band_bottom_percent": {"Tl 6p": 31, "In 5s": 24, "Br 4p": 23, "In 5p": 1, "the rest": 19}, "shares_of_the_highest_filled_state_percent": {"Br 4p": 17, "Tl 6p": 5, "Tl 6s": 4, "In 5p": 1, "Hg 5d": 1, "the rest": 72}, "shares_of_the_lowest_empty_state_percent": {"Tl 6p": 41, "Br 4p": 18, "In 5s": 17, "In 5p": 1, "the rest": 22}}, "structure": {"cell": {"a": 6.764, "b": 6.447, "c": 6.77, "alpha": 88.84, "beta": 98.7, "gamma": 113.58}, "sites": [["Tl", "1a", 0, 0, 0], ["Hg", "1a", 0.1728, 0.5286, 0.1751], ["Hg", "1a", 0.6833, 0.6655, 0.2776], ["In", "1a", 0.5467, 0.2675, 0.7203], ["Br", "1a", -0.1021, 0.3094, 0.6131], ["Br", "1a", 0.2079, -0.0149, 0.5125], ["Br", "1a", 0.55, 0.1221, 1.0733], ["Br", "1a", 0.5162, 0.6438, 0.7375]], "relaxed_in": "r²SCAN+rVV10", "starting_structure": "a calculated one from the Alexandria database"}, "ground_state": {"method": "r²SCAN+rVV10", "program": "our DFT code", "energy_above_hull_meV_per_atom": 96, "magnetic_order": "none"}, "notes_on_the_results": {"notes": ["Part of Tl 6p lies far down, among the s bands, which pull its lower mark down to −11.0 eV, and can pull its centre too, which comes out at −3.10 eV, so neither is given as a value.", "Part of In 5p lies far down, among the s bands, which pull its lower mark down to −15.4 eV, and can pull its centre too, which comes out at −6.87 eV, so neither is given as a value.", "The rest of the states lies in shells that aren't named, such as most elements' outer s, or in no orbital, as between the atoms. At the valence-band top it is so large that the named shells are a poor description. Most metals' empty p shells aren't projected on, so their neighbours' counts and shares take in part of that weight.", "The remaining notes are on the crystal's structure and ground state.", "The crystal's relaxation moved far from the starting structure.", "Started from a learned potential's guess instead, DFT relaxes the crystal into another form, with space group P1 and 33.35 Å³ per atom, which is 4 meV per atom lower."]}, "run_times": {"this_property": ["Our DFT code, r²SCAN+rVV10 single point with density of states (8 atoms, 80 k-points, 810-point k-mesh for the density of states): 60 s on 16 vCPUs (Intel Xeon)."]}}